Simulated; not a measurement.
{"formula": "V3As2O9", "space_group": "P4bm", "property": "electronic permittivity and Born charges", "method": {"name": "HSE06 perturbation theory, with the ions held, on the structure from r²SCAN+U+rVV10 (U = 1 eV on V), in its magnetic order and averaged over that order's domains", "program": "dft", "known_error": "In our tests of HSE06 on 15 magnetic insulators, beside four in which it gave no value or didn't finish, the electronic permittivity was typically 6% from the measured one, and no crystal's mean error was much over 10%, except in two compounds of Eu, whose values were 20 and 51% too high."}, "notes": ["The indices and the reflectance, at normal incidence, hold well below the gap and above the vibrations, and the polarisability is by Clausius and Mossotti's relation. A single permittivity is a mean over directions, and the single index and the reflectance follow from the mean electronic permittivity. The principal indices are listed lowest first, and the birefringence is their spread.", "Tensors have x along a and y in the plane of a and b, and a Born tensor is that of the atom at its site's listed position, with a row for each direction of the field. An element's sites are numbered in the structure's order.", "The structure's stability wasn't tested in HSE06.", "The remaining notes are on the crystal's structure and ground state.", "r²SCAN+U+rVV10 can choose the wrong magnetic order, or give one to a crystal that really has none.", "A U can give moments to a compound with one d electron that really has none, as it does the metal SrVO₃, and VO₂, whose ions really pair."], "caution": "The crystal's structure or ground state is in some doubt; see the notes after the results.", "structure": {"cell": {"a": 9.048, "c": 4.178}, "sites": [["V", "2a", 0, 0, 0], ["V", "4c", 0.1136, 0.6136, 0.061], ["As", "4c", 0.298, 0.798, 0.6941], ["O", "2a", 0, 0, 0.3847], ["O", "4c", 0.1182, 0.6182, 0.4488], ["O", "4c", 0.4031, 0.9031, 0.9775], ["O", "8d", 0.1245, 0.8207, 0.9101]], "relaxed_in": "r²SCAN+U+rVV10 (U = 1 eV on V)", "starting_structure": "a calculated one from the Materials Project"}, "values": {"electronic_permittivity": 4.25, "refractive_index": 2.06, "principal_refractive_indices": [2.06, 2.06, 2.064], "birefringence": 0.004, "reflectance_below_the_gap": 0.12, "electronic_polarisability_Å3_per_formula_unit": 21.2, "electronic_permittivity_tensor": [[4.24, 0, 0], [0, 4.24, 0], [0, 0, 4.26]], "born_charges_e": [{"site": "V1", "mean": 4.14, "tensor": [[4.31, -0.15, 0], [0.15, 4.31, 0], [0, 0, 3.79]]}, {"site": "V2", "mean": 3.83, "tensor": [[3.56, 0.62, 0.09], [0.62, 3.56, 0.09], [0.05, 0.05, 4.39]]}, {"site": "As", "mean": 3.35, "tensor": [[3.37, 0.89, 0.43], [0.89, 3.37, 0.43], [0.34, 0.34, 3.3]]}, {"site": "O1", "mean": -1.61, "tensor": [[-0.92, 0.03, 0], [-0.03, -0.92, 0], [0, 0, -2.97]]}, {"site": "O2", "mean": -1.91, "tensor": [[-1.06, -0.25, -0.34], [-0.25, -1.06, -0.34], [-0.36, -0.36, -3.61]]}, {"site": "O3", "mean": -2.27, "tensor": [[-2.56, -0.49, -1.1], [-0.49, -2.56, -1.1], [-0.7, -0.7, -1.68]]}, {"site": "O4", "mean": -2.14, "tensor": [[-2.4, 0.5, 0.87], [0.58, -2.6, 0.05], [0.49, 0.08, -1.41]]}]}, "ground_state": {"method": "r²SCAN+U+rVV10", "program": "dft", "energy_above_hull_meV_per_atom": 28, "magnetic_order": "antiferromagnetic", "kind_of_order_is_decided_in_this_method": false}, "notes_on_the_results": {"notes": ["The remaining notes are on the crystal's structure and ground state.", "The crystal lies 28 meV per atom above another structure of this formula, one from the Materials Project in space group Cm.", "The magnetic order is undecided, since the lowest states are too close to rank with confidence."]}, "run_times": {"this_property": ["HSE06 single point (56 atoms, 8 k-points, spin-polarised): 34 min on 16 vCPUs (AMD EPYC).", "HSE06 DFPT permittivity and Born charges with their ground state (56 atoms, 8 k-points, spin-polarised): 74 min on 32 vCPUs (AMD EPYC).", "Together these used 49 vCPU-hours."]}}